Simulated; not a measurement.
{"formula": "Ba4SnS5", "space_group": "I4", "property": "electronic permittivity and Born charges", "method": {"name": "HSE06 perturbation theory, with the ions held, on the structure from r²SCAN+rVV10", "program": "dft", "known_error": "In our tests of HSE06 on 19 crystals without moments, the electronic permittivity was typically 2% from the measured one, and at worst 35% too low."}, "notes": ["The indices and the reflectance, at normal incidence, hold well below the gap and above the vibrations, and the polarisability is by Clausius and Mossotti's relation. A single permittivity is a mean over directions, and the single index and the reflectance follow from the mean electronic permittivity. The principal indices are listed lowest first, and the birefringence is their spread.", "Tensors have x along a and y in the plane of a and b, and a Born tensor is that of the atom at its site's listed position, with a row for each direction of the field. An element's sites are numbered in the structure's order.", "The structure's stability wasn't tested in HSE06.", "The values leave out spin–orbit coupling.", "The remaining notes are on the crystal's structure and ground state.", "The gap in r²SCAN+rVV10 is typically 20 to 30% too narrow, by our tests."], "values": {"electronic_permittivity": 5.13, "refractive_index": 2.27, "principal_refractive_indices": [2.23, 2.282, 2.282], "birefringence": 0.052, "reflectance_below_the_gap": 0.15, "electronic_polarisability_Å3_per_formula_unit": 43.3, "electronic_permittivity_tensor": [[5.21, 0, 0], [0, 5.21, 0], [0, 0, 4.97]], "born_charges_e": [{"site": "Ba", "mean": 2.61, "tensor": [[2.76, 0.1, -0.05], [0.09, 2.42, -0.09], [-0.09, -0.27, 2.66]]}, {"site": "Sn", "mean": 3.01, "tensor": [[3.44, -0.03, 0], [0.03, 3.44, 0], [0, 0, 2.16]]}, {"site": "S1", "mean": -2.5, "tensor": [[-2.08, 0.03, 0], [-0.03, -2.08, 0], [0, 0, -3.35]]}, {"site": "S2", "mean": -2.74, "tensor": [[-2.62, -0.25, 0.01], [-0.24, -3.25, 0.04], [-0.05, -0.21, -2.36]]}]}, "structure": {"cell": {"a": 9.921, "c": 6.36}, "sites": [["Ba", "8c", 0.1002, 0.2979, 0], ["Sn", "2a", 0, 0, 0.4881], ["S", "2a", 0, 0, 0.0888], ["S", "8c", 0.0968, 0.2942, 0.499]], "relaxed_in": "r²SCAN+rVV10", "starting_structure": "a calculated one from the Alexandria database"}, "ground_state": {"method": "r²SCAN+rVV10", "program": "dft", "energy_above_hull_meV_per_atom": 41, "magnetic_order": "none"}, "run_times": {"this_property": ["HSE06 single point (10 atoms, 3×3×3 k-mesh): 19 s on 16 vCPUs (Intel Xeon).", "HSE06 DFPT permittivity and Born charges with their ground state (10 atoms, 3×3×3 k-mesh, 288-point k-mesh for the field's response in a reduced basis, 640-point k-mesh for the sum of the electric susceptibility, 2×2×2 k-mesh for the exact exchange in that response): 12 min on 32 vCPUs (AMD EPYC).", "Together these used 6.5 vCPU-hours."]}}